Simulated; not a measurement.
{"formula": "NH4La(C2O4)(SO4)·H2O", "space_group": "P2_1/c", "property": "spin–orbit splittings at the band edges", "method": {"name": "r²SCAN with spin–orbit coupling", "program": "dft", "known_error": "In our tests on 11 semiconductors with no atom heavier than tellurium, r²SCAN's split-off energies were typically 5% under the measured ones (in Carrier and Wei, arXiv:cond-mat/0403409), while its gaps are usually too narrow, and its spin splittings have had only one test against measurement (Sakano et al., arXiv:1205.3005)."}, "notes": ["The bands, and so the gap, were made self-consistent with spin–orbit coupling, with no atom moved.", "The crystal has an inversion, which with time reversal keeps every level twofold, so no band's spins are split.", "Coordinates of k are in the reciprocal axes of the conventional cell.", "The remaining notes are on the crystal's structure and ground state.", "The gap in r²SCAN+rVV10 is typically 20 to 30% too narrow, by our tests."], "caution": "The crystal's structure or ground state is in some doubt; see the notes after the results.", "structure": {"cell": {"a": 6.765, "b": 8.737, "c": 14.892, "beta": 112.23}, "sites": [["N", "4e", 0.0263, 0.1438, 0.2944], ["H", "4e", 0.0756, 0.6098, 0.2728], ["H", "4e", 0.0289, 0.0394, 0.9115], ["H", "4e", 0.0659, 0.6706, 0.1658], ["H", "4e", 0.1282, 0.0555, 0.3267], ["H", "4e", 0.1121, 0.236, 0.2862], ["H", "4e", 0.2592, 0.0348, 0.9107], ["La", "4e", 0.329, 0.2415, 0.5816], ["C", "4e", 0.3641, 0.5375, 0.7281], ["C", "4e", 0.4202, 0.045, 0.7846], ["S", "4e", 0.2581, 0.6677, 0.0246], ["O", "4e", 0.0581, 0.7422, 0.96], ["O", "4e", 0.167, 0.0912, 0.9367], ["O", "4e", 0.2208, 0.0404, 0.1659], ["O", "4e", 0.251, 0.5037, -0.0042], ["O", "4e", 0.2826, 0.1373, 0.7334], ["O", "4e", 0.2818, 0.6792, 0.1267], ["O", "4e", 0.348, 0.6048, 0.7992], ["O", "4e", 0.3976, 0.5459, 0.3459], ["O", "4e", 0.4408, 0.7443, 1.0118]], "relaxed_in": "r²SCAN+rVV10", "starting_structure": "a calculated one from the Materials Project"}, "values": {"r²SCAN_gap_without_the_coupling_eV": 3.94, "r²SCAN_gap_with_the_coupling_eV": 3.94, "valence_top_at": "near k = (0.5, 0.42, 0)", "conduction_bottom_at": "Γ", "valence_spin_splitting_meV": 0, "valence_spin_splitting_coefficient_α_eV_Å": 0, "conduction_spin_splitting_meV": 0, "conduction_spin_splitting_coefficient_α_eV_Å": 0}, "ground_state": {"method": "r²SCAN+rVV10", "program": "dft", "energy_above_hull_meV_per_atom": 24, "magnetic_order": "none"}, "notes_on_the_results": {"notes": ["Without the coupling, neither edge is a threefold level that lies clear of the other bands, so no split-off energy is given.", "The remaining notes are on the crystal's structure and ground state.", "Started from a learned potential's guess instead, DFT relaxes the crystal into another form, with space group P2_1/c and 9.94 Å³ per atom, which is 5 meV per atom lower, and which the energy above the hull doesn't count."]}, "run_times": {"this_property": ["r²SCAN single point, 2 runs (80 atoms): 11 s (12 k-points) and 39 s (48 k-points) on 16 vCPUs (AMD EPYC).", "r²SCAN single point with band energies, 2 runs (80 atoms, 12 k-points): 20 s (bands at 27 k-points) and 33 s (bands at 56 k-points) on 16 vCPUs (AMD EPYC).", "r²SCAN+SOC single point with band energies (80 atoms, 12 k-points, with a search for the band edges over many further k-points): 47 s on 16 vCPUs (AMD EPYC).", "Together these used 40 vCPU-minutes."]}}